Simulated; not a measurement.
{"property": "binding of a point defect to a dislocation", "host": "GaP", "host_structure": "zinc-blende", "dislocation": "perfect 60° dislocation", "burgers_vector": "1/2⟨110⟩, 3.86 Å long", "line": "⟨110⟩", "glide_plane": "{111}", "core": "P core", "form": "glide set, with a 5/7 ring and a single period (rings as seen along the line)", "defect": "In in place of Ga", "series": ["Substitutes for Ga, and its vacancy, at the perfect 60° dislocation (P core) in GaP, by defect", "In in place of Ga at the dislocations of GaP, by dislocation"], "definition": "The defect's energy in the perfect crystal less that at its best place found at the core, each over the same cell without it, so that a positive value means attraction. The defect is defined by the atoms added and removed, and may take any shape. The main value has the Fermi level at the middle of each method's own gap, and on each side the charge that HSE06 makes stable there, among those found. The cores' own bands keep their filling.", "cell": "A periodic cell of 576 atoms, 15.4 Å long along the line, has two straight dislocations of opposite sign. Each lies 19 Å from the nearest other, and the cell was strained to cancel its mean stress, except along the line. They were begun undissociated, and the cell is too small for widely split partials. The two cores are chemically unlike, and can carry opposite charges, which shifts each one's electrostatic potential. One dislocation takes the defect.", "method": "Plane-wave PAW DFT in our DFT code, at 0 K, with no vibrations or spin–orbit coupling. Every run has a cutoff of 330 eV (the middle of its fade, and below the program's default for many elements) and Gaussian smearing of 0.01 eV. r²SCAN relaxed the structures, at its own lattice. The values in HSE06 and a dielectric-dependent r²SCAN hybrid (10.7% exact exchange, which is 1/ε∞ in r²SCAN) are single points on those. Each supercell's energy follows our DFT code's search for lower electronic states, magnetic ones included. The reference is a perfect supercell of 576 atoms with the same length along the line. Forces are under 0.02 eV/Å, at the k-point (¼, ¼, ¼). Charged cells have Kumagai and Oba's correction, with r²SCAN's static permittivity (a mean of 11.4), and the two cells are aligned by the potential at the atoms farthest from the cores. A charge counts only where our own test finds its carriers bound to the defect, and not spread through the cell or along a core. A carrier that only a hybrid's own relaxation would trap is missed.", "search": "At the core the learned potential PET-MAD made 57 relaxations, from unlike sites and from random leaps. At each charge of the main search another learned potential relaxed 37 starts. DFT relaxed 20 structures: the lowest of those and some sites picked for their strain or bonding, and at other charges its own lowest and some with a bond opened. The perfect crystal was searched likewise, with 5 in DFT.", "known_errors": "This kind of calculation missed its small check against measurements. In Si, r²SCAN binds neutral O 44% and neutral B 90% more strongly than measured, and neutral Au 53% more weakly, though measurements average over sites. A weaker check of sites, mostly against images of nitride alloys, passed with 9 of 10: in eight cases in GaN, AlN and diamond (four from one experiment) r²SCAN puts the solute on the observed side of the core, as its size alone would, and in GaN it picks the dislocation that gathers more Al, but not the one that gathers more Mg. Binding energies in other hosts, and the charge levels, are unchecked. In 15 repeats, a cell with 1.8 times the atoms changed r²SCAN's binding by 0.025 eV (3%) on average, and by up to 0.08 eV (20%) for a charged dopant in GaAs. In 5, a longer line changed it by 0.016 eV (1%) on average. In 29 random cases, two searches from different seeds, one twice as wide and neither with exchanges of atoms, gave main values within 0.05 eV in 25. For a vacancy and an interstitial in SiC they differed by 0.6 and 0.7 eV (19 and 66%). In 6 cases the energy at some charge differed by over 0.1 eV, so the other charges and the levels are less sure. On 67 bindings in 14 semiconductors, r²SCAN in VASP differed by 0.024 eV (2%) on average, and at most by 0.18 eV (43%), for Cu in InP. That leaves out five in which VASP ended in another spin state, and those in which it gave no value. In 58 tests of r²SCAN, PBEsol and RPBE on small cells, these settings gave forces within 0.5% of those at 600 eV with the default cores.", "charge": {"at_the_core": 0, "in_the_perfect_crystal": 0}, "binding_energy_eV": {"r²SCAN": 0.56, "HSE06": 0.54, "dielectric-dependent r²SCAN hybrid": 0.57}, "agreement": "All find attraction. They span 0.03 eV, or 5% of their mean size.", "by_charge": {"+2": {"r²SCAN at the core": "4 P at 2.48–2.72 Å, 0.0 μB, but not stable while the clean core is neutral, so the core itself may hold these carriers", "r²SCAN in the perfect crystal": "leaves holes in a band"}, "+1": {"r²SCAN at the core": "not calculated", "r²SCAN in the perfect crystal": "leaves holes in a band"}, "0": {"r²SCAN at the core": "4 P at 2.53–2.63 Å, 0.0 μB", "r²SCAN in the perfect crystal": "4 P at 2.50 Å, 0.0 μB", "binding_eV": {"r²SCAN": 0.56, "HSE06": 0.54}}, "−1": {"r²SCAN at the core": "leaves electrons in a band", "r²SCAN in the perfect crystal": "leaves electrons in a band"}, "−2": {"r²SCAN at the core": "leaves electrons in a band", "r²SCAN in the perfect crystal": "leaves electrons in a band"}}, "charge_levels": {"about": "Transitions between the charges that count, in eV above the perfect crystal's valence edge, so with no shallow, hydrogen-like ones. HSE06 has only the charges that r²SCAN makes stable, or nearly so, in or near its gap, at the core or in the crystal. The core's are given only within the window in which the clean core stays neutral, as judged by the clean array's bands and by opening or forming a bond to trap two carriers, with like trials of one. Here it's narrowed by a deeper trap, which separate runs found by relaxing a guest's charged form without the guest.", "r²SCAN": {"crystal's_gap": 1.85, "in_the_perfect_crystal": "none found", "window": [0.46, 1.11], "at_the_core": "none found", "binding_eV_with_the_Fermi_level_at_the_window's_ends": [0.56, 0.56]}, "HSE06": {"crystal's_gap": 2.23, "in_the_perfect_crystal": "none found", "window": [0.76, 1.51], "at_the_core": "none found", "binding_eV_with_the_Fermi_level_at_the_window's_ends": [0.54, 0.54]}}, "by_place": {"about": "r²SCAN's binding at each unlike place that it relaxed, with the charge 0 there and in the perfect crystal.", "columns": ["x from the core's middle (Å)", "y", "the clean site's volume (% over the crystal's)", "nearest atoms", "binding (eV)"], "rows": [[1.0, 3.7, 10.9, "4 P at 2.53–2.63 Å", 0.56], [-2.5, 3.9, 5.0, "4 P at 2.53–2.59 Å", 0.3], [-2.0, 0.8, -1.5, "5 P at 2.49–3.11 Å", 0.13], [-8.0, 10.3, 0.2, "4 P at 2.50–2.51 Å", 0.01, "between the dislocations"], [1.4, -2.5, -6.5, "4 P at 2.47–2.51 Å", -0.23]]}, "structures_in_r²SCAN": {"about": "Of the main states. Atoms are given in Å from the guest, with z along the line, and at the core y normal to {111}. The crystal's nearest neighbours are 2.36 Å apart. A Löwdin charge depends on its basis, and suits only a comparison of the two places.", "clean_core": {"period_ang": 3.86, "in_7.71_ang_of_line": {"rings_of_3_4_5_or_7_atoms": {"5": 2, "7": 6}, "atoms_without_their_four_usual_neighbours": {"P bonded to 2 Ga and 1 P": 2, "P bonded to 3 Ga and 1 P": 2}}, "shortest_and_longest_bonds_ang": {"Ga–P": [2.29, 2.52], "P–P": [2.21, 2.21]}, "least_and_greatest_bond_angle_deg": [85, 137]}, "at_the_core": {"ang_from_the_core's_middle": 3.8, "side": "away from the extra half-plane (stretched)", "clean_site's_Voronoi_volume_percent_over_the_crystal's": 10.9, "clean_site's_neighbours": {"P": 4}, "electron's_potential_energy_at_the_clean_site_over_the_far_atoms'_eV": -0.19, "nearest_atoms": "4 P at 2.53–2.63 Å", "ang_off_its_site": 0.07, "host_atoms_that_moved_over_0.3_bonds": 0, "Lowdin_charge_e": 0.34, "moment_added_to_the_cell_muB": 0.0, "atoms": ["In 0.00 0.00 0.00", "P 1.38 -0.69 -2.01", "P 1.39 -0.70 2.06", "P 0.01 2.62 -0.04", "P -2.54 -0.67 -0.14", "Ga 0.06 0.05 3.87", "Ga 0.05 0.05 -3.90", "Ga 1.77 -3.05 -1.81", "Ga -3.55 0.21 1.80", "Ga 3.57 0.23 -1.82", "P -0.20 -3.91 -0.98", "Ga -1.12 3.40 1.88", "Ga -1.12 3.39 -1.99", "Ga 2.27 3.42 0.04", "Ga 1.79 -3.05 2.10", "Ga -3.55 0.21 -2.09", "Ga 3.58 0.24 2.07"]}, "in_the_perfect_crystal": {"nearest_atoms": "4 P at 2.50 Å", "ang_off_its_site": 0.0, "host_atoms_that_moved_over_0.3_bonds": 0, "Lowdin_charge_e": 0.32, "moment_added_to_the_cell_muB": 0.0, "relaxation_volume_from_the_cell's_pressure_ang3": 10.0, "atoms": ["In 0.00 0.00 0.00", "P 1.18 -0.84 -2.04", "P 1.18 -0.84 2.04", "P 0.00 2.50 0.00", "P -2.36 -0.84 0.00", "Ga 0.00 0.00 -3.89", "Ga 0.00 0.00 3.89", "Ga 2.25 3.18 0.00", "Ga -1.12 3.18 1.95", "Ga -3.38 0.00 1.95", "Ga -3.38 0.00 -1.95", "Ga -2.25 -3.18 0.00", "Ga -1.12 3.18 -1.95", "Ga 3.37 0.00 -1.95", "Ga 3.37 0.00 1.95", "Ga 1.13 -3.18 -1.95", "Ga 1.13 -3.18 1.95"]}}, "run_times": ["r²SCAN relaxation of the host alone in the dipole's cell, with a search for lower electronic states, in our DFT code (576 atoms): 45 s on one H100.", "a search of a defect's sites and shapes, with the learned potential PET-MAD, 2 runs (576 atoms): 252 to 358 s each on 16 vCPUs (AMD EPYC, Intel Xeon).", "r²SCAN relaxation of the defect in the dipole's cell, with a search for lower electronic states, in our DFT code, 20 runs (576 atoms): 43 to 108 s each on one H100.", "relaxations with a learned potential, and not DFT, 9 runs (576 atoms): 4 to 8 s each on one shared H100.", "r²SCAN relaxation of the host after the guest has left, in the dipole's cell, with a search for lower electronic states, in our DFT code, 3 runs (576 atoms): 64 to 66 s each on one H100.", "HSE06 single point of the defect in the dipole's cell, with a search for lower electronic states, in our DFT code, 2 runs (576 atoms): 87 to 89 s each on one H100.", "HSE06 single point of the host alone in the dipole's cell, with a search for lower electronic states, in our DFT code (576 atoms): 85 s on one H100.", "r²SCAN relaxation of carriers that the clean core traps, in the dipole's cell, with a search for lower electronic states, in our DFT code, 8 runs (576 atoms): 46 to 149 s each on one H100.", "HSE06 single point of carriers that the clean core traps, in the dipole's cell, with a search for lower electronic states, in our DFT code, 2 runs (576 atoms): 87 to 97 s each on one H100.", "dielectric-dependent r²SCAN hybrid single point of the defect in the dipole's cell, with a search for lower electronic states, in our DFT code (576 atoms): 115 s on one H100.", "dielectric-dependent r²SCAN hybrid single point of the host alone in the dipole's cell, with a search for lower electronic states, in our DFT code (576 atoms): 116 s on one H100.", "r²SCAN relaxation of the host alone in the perfect supercell, with a search for lower electronic states, in our DFT code (576 atoms): 35 s on one H200.", "r²SCAN relaxation of the defect in the perfect supercell, with a search for lower electronic states, in our DFT code, 5 runs (576 atoms): 41 to 84 s each on one H100.", "HSE06 single point of the defect in the perfect supercell, with a search for lower electronic states, in our DFT code (576 atoms): 90 s on one H100.", "HSE06 single point of the host alone in the perfect supercell, with a search for lower electronic states, in our DFT code (576 atoms): 79 s on one H200.", "dielectric-dependent r²SCAN hybrid single point of the defect in the perfect supercell, with a search for lower electronic states, in our DFT code (576 atoms): 122 s on one H100.", "dielectric-dependent r²SCAN hybrid single point of the host alone in the perfect supercell, with a search for lower electronic states, in our DFT code (576 atoms): 112 s on one H200."]}